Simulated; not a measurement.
{"formula": "TiPt8", "space_group": "I4/mmm", "property": "dilute substitutional solute", "of": {"solute": "Si"}, "method": {"name": "r²SCAN supercell, relaxed in a fixed cell and corrected for its strain", "program": "dft", "known_error": "In pure non-magnetic metals, plain r²SCAN missed 22 measured heats of solution by 0.13 eV on average and up to 0.5, 32 changes of volume by 0.6 Å³ and up to 3.8, with transition metals' the worst, and 18 bindings with a vacancy by 0.07 eV and up to 0.2, and all three heats at saturation were 0.3 to 0.7 eV too high; no compound was checked."}, "notes": ["One atom of Si took the place of one of Ti or Pt in a supercell of 72 atoms that repeats every 11.4 Å, and the atoms were relaxed in the fixed cell. Each of three unlike sites was calculated.", "An element's sites are numbered in the order in which the structure lists them.", "The values leave out spin–orbit coupling."], "values": {"replaces": "Ti", "heat_of_solution_from_its_element_eV": -1.4, "chemical_potential_of_the_replaced_atom_for_that_heat_from_its_element_eV": -4.39, "heat_of_solution_at_saturation_eV": 1.01, "change_of_volume_Å3_per_solute_atom": -2.0}, "structure": {"cell": {"a": 8.354, "c": 3.908}, "sites": [["Ti", "2a", 0, 0, 0], ["Pt", "8h", 0.3382, 0.3382, 0], ["Pt", "8i", 0.329, 0, 0]], "relaxed_in": "r²SCAN", "starting_structure": "a measured one from the Crystallography Open Database"}, "ground_state": {"method": "r²SCAN", "program": "dft", "energy_above_hull_meV_per_atom": 0, "magnetic_order": "none"}, "notes_on_the_results": {"notes": ["Its heat of solution on Ti is −1.40 eV, counted from Si (space group Fd-3m), so dissolving it gives off heat. That is for the growth of the host that favours the solute most, with a chemical potential, counted from the element at 0 K, of −4.39 eV for Ti, in equilibrium with elemental Pt. The heat would be −0.95 eV on Pt1 and −0.66 eV on Pt2, in the growth that favours each. So those differences needn't be site preferences. The Si prefers the site of Ti to that of Pt1 by 0.59 eV where the host is grown poorest in Ti, and the site of Pt1 to that of Ti by 0.64 eV where it is poorest in Pt. At saturation the heat on Ti is 1.01 eV, with chemical potentials, counted from the elements at 0 K, of −2.41 eV for Si and −4.39 eV for Ti, in equilibrium with elemental Pt and solid Pt₅Si₂ from our own calculations. That heat depends on how stable solid Pt₅Si₂ really is, for which only a predicted structure was used. The higher the heat at saturation, the less dissolves.", "With the Si on Ti, relaxing moves the nearest atoms: 12 Pt by 0.01 Å inwards. The Si stays on the site, and as nearest neighbours has 12 Pt at 2.71 to 2.74 Å. By the cell's stress and the host's bulk modulus, each atom of Si would shrink the crystal by 2.0 Å³, or 13% of a mean atom's volume. This state has no moments, and no run started with one on the solute.", "On Pt1 the Si would change the volume by −2.0 Å³, and has 10 Pt at 2.64 to 2.72 Å and 2 Ti at 2.98 Å. On Pt2 it would change the volume by −1.9 Å³, and has 11 Pt at 2.65 to 2.86 Å and 1 Ti at 2.98 Å.", "No site between the atoms was calculated. Each cell was relaxed again after the Si had been pushed 0.3 Å off its place, so that no symmetry could hold it. That gained no more than 0.02 eV. A lower form may still have been missed. Zero-point motion and the entropy of vibrations are left out."]}, "run_times": {"this_property": ["Choice of a supercell: 3 s on 16 vCPUs (AMD EPYC).", "r²SCAN single point (9 atoms, 1,000 k-points): 62 s on 16 vCPUs (Intel Xeon).", "r²SCAN single point, 8 runs: from 43 s (9 atoms, 1,000 k-points) to 3.6 min (72 atoms, 5×5×5 k-mesh) on 16 vCPUs (Intel Xeon), summing to 15 min.", "r²SCAN relaxation in a fixed cell, 9 runs (72 atoms, 16 k-points): from 38 s (4 steps) to 4.2 min (6 steps) on 16 vCPUs (Intel Xeon), summing to 17 min.", "Together these used 8.9 vCPU-hours.", "Its runs, timed or not, include those on the perfect crystal, but not any shared ones behind its elements' energies and its competing phases."]}}